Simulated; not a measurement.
{"title": "First ligand exchange, on hydroxylated α-Al₂O₃(0001), with 15.3 bridging OH per nm²: SiHMe(OEt)₂ binds at O–H and loses OEt as EtOH", "sort": "first ligand exchange", "process": "Steps of this sort occur in a precursor's half-cycle of atomic layer deposition. These molecules and this surface are one of many combinations that were calculated for comparison, and need not be a working process.", "equation": "O–H* + SiHMe(OEt)₂ → O–SiHMe(OEt)* + EtOH", "notation": "A star marks what is bound to the surface. Me is methyl and OEt is ethoxo.", "surface": "hydroxylated α-Al₂O₃(0001), with 15.3 bridging OH per nm²", "molecules": ["SiHMe(OEt)₂, diethoxy(methyl)silane (DEMS)", "EtOH, ethanol"], "series": [{"series": "on several surfaces: SiHMe(OEt)₂ binds at X–H and loses OEt as EtOH", "what_changes": "the surface", "here": "hydroxylated α-Al₂O₃(0001), with 15.3 bridging OH per nm²"}, {"series": "on hydroxylated α-Al₂O₃(0001), with 15.3 bridging OH per nm²: a precursor of Si binds at O–H and loses OEt as EtOH", "what_changes": "the rest of the precursor", "here": "SiHMe(OEt)₂"}], "method": {"slab": "The slab was cut from the bulk crystal, with 4 Al–O₃–Al layers, of which the lowest is held. Each outer Al was replaced by three H. Its back is bare and relaxed. The cell has r²SCAN+rVV10's own lattice constants. For this record DFT relaxed all but the 35 held atoms of the slab's 154 (Al₄₉H₂₁O₈₄), in a periodic cell of 12.58 by 12.58 Å at 120° (1.37 nm²) that is 25 Å high. Any DFT that went into making the slab beforehand, as for its lattice constants, was done in our DFT code, another plane-wave PAW code.", "dft": "Plane-wave PAW DFT in VASP 6.6.1, with a cutoff of 500 eV, the Γ point alone, Gaussian smearing of 0.01 eV and a dipole correction. Each gas is one molecule in a box, at the same cutoff. The PAW datasets are VASP's Al, C_GW_new, H_GW, O_GW_new and Si, whose projectors are applied in real space on slabs. Structures were converged on r²SCAN+rVV10's own forces, to 0.03 eV/Å unless a doubt says otherwise, by our optimiser, in which a learned potential only chooses the next point, or for some of this step's minima by a preconditioned L-BFGS on DFT's forces alone. Each energy is then a single point from a fresh start, with its total moment held at a whole number. Where a closed shell on a slab had orbitals that polarise easily, or a narrow gap, a start with opposed moments was tried too, and a triplet if that won, if the gap was narrow or, in r²SCAN+rVV10, if one atom had filled and empty levels close together. A molecule with a small gap was tried at other total moments. Other methods began from r²SCAN+rVV10's moments, and on a slab kept an open shell's total. The lowest state is given, and that search can miss a lower one. The values in HSE06-D3(BJ), rev-vdW-DF2 and RPBE are such single points on r²SCAN+rVV10's structures, and not those methods' own minima or saddles. RPBE has no dispersion term, so can put a state that dispersion binds, as it does a large adsorbed molecule, far too high. Short launches in RPBE start each run, seed its spins, and print the charges of r²SCAN+rVV10's orbitals, which they then hold still. Their energies and forces, of which VASP can warn, aren't used.", "search": "Paths were searched with the potential PET-MAD (PET-MAD-S 1.6, learned from r²SCAN without spin), with D3(BJ) added. From 18 choices of reacting atoms it relaxed 219 poses with the bonds half made, tried to climb from 32 of them to saddles, and drove the bonds from 20 other starts, and found 24 paths, repeats included. The choices were of these sorts: at an OH bonded to two Al, with that group's own hydrogen; at an OH bonded to two Al, with the proton of a neighbour, an OH bonded to two Al. A second learned potential made 192 further searches for saddles and relaxed 200 poses of the adsorbed gas. 4 of the lowest paths were then tried in DFT. The record gives one that runs downhill from the gas if there is one, and otherwise the lowest, preferring those without side reactions. Each saddle has a negative curvature in DFT, and was followed down on both sides. A lower path, or another reaction altogether, may exist. Any barrier between the gas and the path's start wasn't searched for in DFT.", "zero_point_terms": "They are harmonic, from the vibrations of 19 atoms at and around the reacting bonds, with all the others held. Each is for r²SCAN+rVV10's own states, and needn't suit a method whose value is between others. None is given for a value whose free molecule isn't wholly among those atoms. DFT's are from central differences of 0.03 Å, which soften the turning of an X–H, so that a free H₂'s or HF's reads up to about 200i cm⁻¹. "}, "known_errors": ["This sort of step missed our check against measurements. Against 4 measured apparent activation energies, of silanes with silica's OH and of water with Al–CH₃, with zero-point terms added, r²SCAN+rVV10 was off by 0.27 eV on average (31% of their mean size), and too low in 2. On the same structures the error was 0.26 eV (30%) in HSE06-D3(BJ), 0.28 eV (33%) in rev-vdW-DF2, 0.48 eV (56%) in RPBE. Of 5 differences over 0.3 eV between those cases, r²SCAN+rVV10 had the right sign in 3, and was off by 0.45 eV (55%) on average. One reference was measured in supercritical CO₂, and one is our slope through two measured rates. No barrier of a metal precursor, or on a nitride, was checked. As a rough test of energies, one molecule's ligand exchanges in r²SCAN+rVV10 released this share of a whole cycle's measured heat, which includes the film's condensation: 72% for Al₂O₃. These checks, and any counts of repeated searches, are from calculations in our DFT code, another code. On our DFT code's structures for 81 cases, VASP's barriers and energies differed from that code's by a mean 0.016 eV in r²SCAN+rVV10 (1.4% of their mean size), by 0.009 eV or less in HSE06-D3(BJ) and RPBE (under 1%), and by 0.031 eV in rev-vdW-DF2 (3%). In the 38 quickest of 64 cases that were repeated whole, r²SCAN+rVV10's values differed by a median 0.013 eV (1%). But three of those searches ended with another path or site, and had values up to fourfold, or 1.5 eV, apart.", "In 97 random steps of this kind, searched with one potential, a second search with twice the tries found a path more than 0.1 eV lower, or one with no barrier, in 16, where barriers averaged 0.9 eV. Three slower ones hadn't ended, and neither search can find a mechanism that wasn't among its routes.", "In our DFT code, a finer k-mesh moved barriers and reaction energies by under 0.01 eV on average (under 1%), and by 0.17 eV at most.", "Energies are electronic ones, extrapolated to no smearing, with no zero-point, thermal or entropy terms and no spin–orbit coupling. They hold for this slab and coverage, and the slab's size wasn't varied for this case."], "doubts": ["Some of these results are doubtful; see the notes after them."], "reacting_bonds": {"site_and_mechanism": "at an OH bonded to two Al, with the proton of a neighbour, an OH bonded to two Al", "bonds_to_form": ["H144–O163", "Si155–O128"], "bonds_to_break": ["O124–H144", "Si155–O163"], "pairs_that_the_search_drew_together": ["H151–O124"], "bonds_free_to_break_or_stay": ["O128–H151"]}, "outcome": "One saddle was found on the path.", "values": [{"quantity": "barrier", "definition": "The energy of the saddle less that of the adsorbed complex. The path itself starts 0.83 eV above the latter, and no barrier between those two was calculated.", "eV": {"r²SCAN+rVV10": 1.18, "HSE06-D3(BJ)": 1.23, "rev-vdW-DF2": 1.07, "RPBE": 1.45}, "agreement": "The slab's 3 methods with dispersion span 0.16 eV, or 14% of r²SCAN+rVV10's value.", "zero_point_term_to_add_eV": {"r²SCAN+rVV10": -0.11}}, {"quantity": "saddle's energy from the gas", "definition": "The energy of the saddle less that of the reactants apart. It's negative where the saddle lies below the gas's level.", "eV": {"r²SCAN+rVV10": 0.09, "HSE06-D3(BJ)": 0.06, "rev-vdW-DF2": 0.09, "RPBE": 1.82}, "agreement": "The slab's 3 methods with dispersion agree on the sign, and span 0.03 eV. RPBE, without dispersion, has the same sign as r²SCAN+rVV10."}, {"quantity": "reverse barrier", "definition": "The energy of the saddle less that of the path's end.", "eV": {"r²SCAN+rVV10": 1.15, "HSE06-D3(BJ)": 1.22, "rev-vdW-DF2": 1.02, "RPBE": 1.31}, "agreement": "The slab's 3 methods with dispersion span 0.20 eV, or 17% of r²SCAN+rVV10's value.", "zero_point_term_to_add_eV": {"r²SCAN+rVV10": -0.14}}, {"quantity": "largest rise", "definition": "Each method's own largest rise from one state to a later one, between the reactants and the products, among the states that it calculated. In r²SCAN+rVV10 it's from the adsorbed complex to the saddle.", "eV": {"r²SCAN+rVV10": 1.18, "HSE06-D3(BJ)": 1.23, "rev-vdW-DF2": 1.07, "RPBE": 1.82}, "agreement": "The slab's 3 methods with dispersion span 0.16 eV, or 14% of r²SCAN+rVV10's value.", "zero_point_term_to_add_eV": {"r²SCAN+rVV10": -0.11}}, {"quantity": "adsorption energy", "definition": "The energy of the adsorbed complex less that of the reactants apart. It's negative where the gas binds, before it reacts. Places near the reacting sites were searched, and DFT also began from the lowest pose of a separate search over the whole face.", "eV": {"r²SCAN+rVV10": -1.09, "HSE06-D3(BJ)": -1.17, "rev-vdW-DF2": -0.98, "RPBE": 0.38}, "agreement": "The slab's 3 methods with dispersion agree on the sign, and span 0.19 eV, or 17% of r²SCAN+rVV10's value. RPBE, without dispersion, has the opposite sign to r²SCAN+rVV10."}, {"quantity": "reaction energy", "definition": "The energy of the products apart less that of the reactants apart. It's negative where the step releases energy. The surface after was relaxed from this path's end, and may not be in its lowest form.", "eV": {"r²SCAN+rVV10": -0.24, "HSE06-D3(BJ)": -0.37, "rev-vdW-DF2": -0.18, "RPBE": 0.62}, "agreement": "The slab's 3 methods with dispersion agree on the sign, and span 0.19 eV, or 79% of r²SCAN+rVV10's value. RPBE, without dispersion, has the opposite sign to r²SCAN+rVV10."}, {"quantity": "reaction energy to the lowest product found", "definition": "The same equation's energy, to the lowest product of a separate search over sites and conformers, which a learned potential proposed and DFT relaxed. No path to that product was calculated. This case's series take this value. Its route or site, before it relaxed: at an OH bonded to two Al, with that group's own hydrogen. In it O114 is bonded to Si155, Al110 and Al100; Si155 is bonded to H156, O114, O171 and C157.", "eV": {"r²SCAN+rVV10": -0.46, "HSE06-D3(BJ)": -0.6, "rev-vdW-DF2": -0.42, "RPBE": 0.45}, "agreement": "The slab's 3 methods with dispersion agree on the sign, and span 0.18 eV, or 39% of r²SCAN+rVV10's value. RPBE, without dispersion, has the opposite sign to r²SCAN+rVV10."}, {"quantity": "reaction energy before anything leaves", "definition": "The energy of the path's end less that of the reactants apart.", "eV": {"r²SCAN+rVV10": -1.06, "HSE06-D3(BJ)": -1.16, "rev-vdW-DF2": -0.94, "RPBE": 0.51}, "agreement": "The slab's 3 methods with dispersion agree on the sign, and span 0.22 eV, or 21% of r²SCAN+rVV10's value. RPBE, without dispersion, has the opposite sign to r²SCAN+rVV10."}, {"quantity": "desorption energy of what leaves", "definition": "The energy of the products apart less that of the path's end. It includes the surface's relaxation afterwards, and no barrier to it was searched for.", "eV": {"r²SCAN+rVV10": 0.81, "HSE06-D3(BJ)": 0.79, "rev-vdW-DF2": 0.76, "RPBE": 0.12}, "agreement": "The slab's 3 methods with dispersion agree on the sign, and span 0.05 eV, or 6% of r²SCAN+rVV10's value. RPBE, without dispersion, has the same sign as r²SCAN+rVV10."}], "rate_constants": {"about": "log₁₀ of rates in s⁻¹ over one saddle at one site, by harmonic transition-state theory. Each takes its method's energies, and r²SCAN+rVV10's quantum vibrations of the atoms that the zero-point terms cover, with those under 50 cm⁻¹ raised to that. The spread is that of the methods with dispersion. It isn't the whole error, since tunnelling, other paths, anharmonic motion and the other atoms' entropy are left out. None is given where a barrier is too low for the theory, or from a molecule that the method binds by under 3kT. They haven't been checked against measurements, and aren't rates of growth or etching.", "tables": [{"of": "From the adsorbed complex over the saddle. The molecule can desorb instead, so this doesn't rank gases by how readily they react.", "rates": [{"celsius": 100, "log10_per_second": {"r²SCAN+rVV10": -2.3, "HSE06-D3(BJ)": -3.0, "rev-vdW-DF2": -0.8, "RPBE": null}, "spread_in_decades": 2.2}, {"celsius": 200, "log10_per_second": {"r²SCAN+rVV10": 0.7, "HSE06-D3(BJ)": 0.2, "rev-vdW-DF2": 1.9, "RPBE": null}, "spread_in_decades": 1.7}, {"celsius": 300, "log10_per_second": {"r²SCAN+rVV10": 2.7, "HSE06-D3(BJ)": 2.2, "rev-vdW-DF2": 3.7, "RPBE": null}, "spread_in_decades": 1.5}, {"celsius": 400, "log10_per_second": {"r²SCAN+rVV10": 4.0, "HSE06-D3(BJ)": 3.7, "rev-vdW-DF2": 4.9, "RPBE": null}, "spread_in_decades": 1.2}]}, {"of": "Backwards from the path's end over the saddle. The molecule can desorb instead, so this doesn't rank gases by how readily they react.", "rates": [{"celsius": 100, "log10_per_second": {"r²SCAN+rVV10": -1.4, "HSE06-D3(BJ)": -2.4, "rev-vdW-DF2": 0.3, "RPBE": null}, "spread_in_decades": 2.7}, {"celsius": 200, "log10_per_second": {"r²SCAN+rVV10": 1.5, "HSE06-D3(BJ)": 0.7, "rev-vdW-DF2": 2.8, "RPBE": null}, "spread_in_decades": 2.1}, {"celsius": 300, "log10_per_second": {"r²SCAN+rVV10": 3.4, "HSE06-D3(BJ)": 2.7, "rev-vdW-DF2": 4.5, "RPBE": null}, "spread_in_decades": 1.8}, {"celsius": 400, "log10_per_second": {"r²SCAN+rVV10": 4.7, "HSE06-D3(BJ)": 4.1, "rev-vdW-DF2": 5.6, "RPBE": null}, "spread_in_decades": 1.5}]}]}, "notes": ["HSE06-D3(BJ)'s exact exchange is on VASP's coarser grid (PRECFOCK = Fast). "], "states": {"about": "All of these are r²SCAN+rVV10's, unless a key names another method. An atom's number is its place in the cell, and a bonded neighbour is any atom within about 1.3 times the sum of the covalent radii, which at a saddle can be a mere contact. Energies count from the surface before the step, with any arriving gas far away. An imaginary wavenumber is from DFT's curvature along a direction that the optimiser's model gave, so its size is roughly a lower limit. Stiff vibrations are the harmonic ones above 1300 cm⁻¹, of the atoms around the reacting bonds alone. A slab's gap and edges are those of the whole thin slab at its k-points, surface states and underside included, so they aren't the material's own. Where a molecule has no bound empty level, its LUMO is a state of its box. The dipole is the whole cell's, and is positive where its positive end is on top. Bader's charges are from VASP's smooth valence density, in basins that critic2 found, and in tests lay up to 0.23 e from those of our DFT code (about 6% of Si's, and 10% of H's). ", "in_order": [{"state": "the surface before the step", "is": "a minimum", "lengths_Å": {"O124–H144": 0.96, "H151–O124": 2.08, "O128–H151": 0.97}, "stiff_vibrations_per_cm": [3583, 3870], "bonded_neighbours_Å": {"O124": "H144 0.96, Al110 1.82, Al103 1.93", "O128": "H151 0.97, Al109 1.82, Al100 1.92", "H144": "O124 0.96", "H151": "O128 0.97"}, "bader_charges_e": {"O124": -1.47, "O128": -1.53, "H144": 0.63, "H151": 0.68}, "gap_eV": {"r²SCAN+rVV10": 4.97, "HSE06-D3(BJ)": 5.65}, "band_edges_from_the_vacuum_eV": {"r²SCAN+rVV10": {"highest_filled": -5.57, "lowest_empty": -0.6}, "HSE06-D3(BJ)": {"highest_filled": -6.32, "lowest_empty": -0.67}}, "dipole_e_Å": 0.85}, {"state": "the arriving gas", "is": "a molecule of SiC₅H₁₄O₂", "lengths_Å": {"Si155–O163": 1.64}, "bonded_neighbours_Å": {"Si155": "H156 1.48, O163 1.64, O171 1.64, C157 1.85", "O163": "C162 1.43, Si155 1.64"}, "bader_charges_e": {"Si155": 2.97, "O163": -1.39}, "homo_lumo_gap_eV": {"r²SCAN+rVV10": 6.58, "HSE06-D3(BJ)": 7.1}}, {"state": "the adsorbed complex", "is": "a minimum off the path, the lowest that was found with the gas whole, which may lie at another site", "energy_eV": -1.09, "lengths_Å": {"Si155–O163": 1.63, "O171–H141": 1.9, "O171–H135": 2.03}, "bonded_neighbours_Å": {"H135": "O114 0.97", "H141": "O121 0.97", "Si155": "H156 1.49, O163 1.63, O171 1.66, C157 1.84", "O163": "C162 1.44, Si155 1.63", "O171": "C170 1.44, Si155 1.66"}, "bader_charges_e": {"H135": 0.65, "H141": 0.68, "Si155": 2.97, "O163": -1.39, "O171": -1.39, "sum over the atoms from the gas": 0.02}, "gap_eV": {"r²SCAN+rVV10": 5.26, "HSE06-D3(BJ)": 5.87}, "dipole_e_Å": 0.71}, {"state": "the path's start", "is": "a minimum", "energy_eV": -0.26, "lengths_Å": {"H144–O163": 2.12, "Si155–O128": 1.8, "O124–H144": 0.96, "Si155–O163": 1.76, "H151–O124": 2.02, "O128–H151": 0.99}, "other_bonds_since_the_reactants": "Al100–O128 parted"}, {"state": "the saddle", "is": "a saddle", "energy_eV": 0.09, "lengths_Å": {"H144–O163": 1.91, "Si155–O128": 1.75, "O124–H144": 0.98, "Si155–O163": 1.79, "H151–O124": 1.22, "O128–H151": 1.3}, "angles_deg": {"O124–H144–O163": 124, "Si155–O163–H144": 107, "O163–Si155–O128": 89, "H151–O128–Si155": 106}, "imaginary_wavenumber_per_cm": 922, "bonded_neighbours_Å": {"O124": "H144 0.98, H151 1.22, Al110 1.89, Al103 2.11", "O128": "Si155 1.75, Al109 1.93, Al100 2.20", "H144": "O124 0.98", "H151": "O124 1.22", "Si155": "H156 1.55, O171 1.71, O128 1.75, O163 1.79, C157 1.91", "O163": "C162 1.42, Si155 1.79"}, "bader_charges_e": {"O124": -1.44, "O128": -1.57, "H144": 0.68, "H151": 0.65, "Si155": 3.03, "O163": -1.35}, "gap_eV": {"r²SCAN+rVV10": 4.71, "HSE06-D3(BJ)": 5.23}, "dipole_e_Å": 0.51}, {"state": "the path's end", "is": "a minimum", "energy_eV": -1.06, "lengths_Å": {"H144–O163": 1.0, "Si155–O128": 1.63, "O124–H144": 3.25, "Si155–O163": 4.42, "H151–O124": 0.97, "O128–H151": 2.29}, "bonded_neighbours_Å": {"O124": "H151 0.97, Al110 1.80, Al103 1.89", "O128": "Si155 1.63, Al109 1.84, Al100 2.03", "H144": "O163 1.00", "H151": "O124 0.97", "Si155": "H156 1.50, O128 1.63, O171 1.67, C157 1.85", "O163": "H144 1.00, C162 1.42"}, "bader_charges_e": {"O124": -1.51, "O128": -1.65, "H144": 0.65, "H151": 0.67, "Si155": 2.98, "O163": -1.23}, "gap_eV": {"r²SCAN+rVV10": 5.07, "HSE06-D3(BJ)": 5.66}, "dipole_e_Å": 0.84}, {"state": "the surface after the step", "is": "a minimum", "lengths_Å": {"Si155–O128": 1.62, "H151–O124": 0.97, "O128–H151": 2.27}, "stiff_vibrations_per_cm": [1425, 1438, 2135, 3020, 3102, 3126, 3677], "bonded_neighbours_Å": {"O124": "H151 0.97, Al110 1.80, Al103 1.89", "O128": "Si155 1.62, Al109 1.85, Al100 2.04", "H151": "O124 0.97", "Si155": "H156 1.50, O128 1.62, O171 1.67, C157 1.85"}, "bader_charges_e": {"O124": -1.51, "O128": -1.65, "H151": 0.67, "Si155": 2.97}, "gap_eV": {"r²SCAN+rVV10": 5.06, "HSE06-D3(BJ)": 5.73}, "band_edges_from_the_vacuum_eV": {"r²SCAN+rVV10": {"highest_filled": -5.61, "lowest_empty": -0.55}, "HSE06-D3(BJ)": {"highest_filled": -6.37, "lowest_empty": -0.63}}, "dipole_e_Å": 0.82}, {"state": "the leaving gas", "is": "a molecule of C₂H₆O", "lengths_Å": {"H144–O163": 0.96}, "stiff_vibrations_per_cm": [1429, 1511, 2962, 2994, 3808], "bonded_neighbours_Å": {"H144": "O163 0.96", "O163": "H144 0.96, C162 1.43"}, "bader_charges_e": {"H144": 0.61, "O163": -1.18}, "homo_lumo_gap_eV": {"r²SCAN+rVV10": 6.29, "HSE06-D3(BJ)": 6.94}}]}, "structures": {"about": "Positions in Å of the reacting groups and the atoms that hold them, with the vacuum along +z. The slab is periodic in its plane, so two bonded atoms may be printed a cell apart. The minima and saddles are r²SCAN+rVV10's.", "the path's start": "Al100 1.71 5.23 11.31; Al103 5.40 8.29 11.40; Al109 3.60 3.09 11.71; Al110 2.68 7.78 11.70; O124 4.23 7.29 12.51; O128 3.37 4.58 12.92; H144 4.27 7.31 13.47; H151 4.04 5.29 12.72; Si155 3.22 4.44 14.71; H156 3.36 2.90 14.62; C157 4.80 4.53 15.76; H158 5.26 5.53 15.83; H159 5.56 3.82 15.41; H160 4.55 4.21 16.78; C161 1.50 7.78 15.75; C162 2.69 6.85 15.94; O163 2.98 6.18 14.72; H164 1.29 8.33 16.67; H165 0.61 7.20 15.49; H166 1.71 8.49 14.95; H167 3.57 7.42 16.25; H168 2.47 6.12 16.73; C169 1.39 2.73 17.10; C170 1.03 3.06 15.67; O171 1.62 4.28 15.25; H172 1.11 3.55 17.76; H173 2.47 2.56 17.19; H174 0.87 1.83 17.43; H175 1.33 2.24 15.00; H176 -0.06 3.18 15.56", "the saddle": "Al100 1.72 5.21 11.36; Al103 5.42 8.27 11.35; Al109 3.60 3.18 11.73; Al110 2.63 7.79 11.67; O124 4.15 7.10 12.56; O128 3.32 4.77 12.80; H144 4.08 7.26 13.52; H151 3.91 5.90 12.59; Si155 3.25 4.59 14.54; H156 3.47 3.05 14.52; C157 4.86 4.82 15.53; H158 5.35 5.79 15.36; H159 5.57 4.01 15.39; H160 4.60 4.80 16.60; C161 1.33 7.82 15.76; C162 2.53 6.91 15.93; O163 2.88 6.34 14.68; H164 1.07 8.31 16.71; H165 0.47 7.24 15.41; H166 1.55 8.60 15.02; H167 3.39 7.49 16.32; H168 2.30 6.13 16.66; C169 1.53 2.99 17.15; C170 1.18 3.11 15.68; O171 1.66 4.33 15.14; H172 1.14 3.84 17.71; H173 2.61 2.95 17.28; H174 1.10 2.07 17.57; H175 1.59 2.26 15.12; H176 0.09 3.10 15.53", "the path's end": "Al100 1.76 5.18 11.41; Al103 5.40 8.30 11.39; Al109 3.59 3.12 11.72; Al110 2.72 7.76 11.70; O124 4.25 7.38 12.57; O128 3.17 4.59 12.75; H144 1.78 8.83 14.11; H151 4.50 6.45 12.65; Si155 3.21 4.58 14.37; H156 3.87 3.32 14.83; C157 4.00 6.03 15.21; H158 3.40 6.93 15.05; H159 5.01 6.24 14.86; H160 4.02 5.81 16.28; C161 1.62 10.64 15.97; C162 1.67 9.12 16.07; O163 1.23 8.50 14.87; H164 1.94 11.11 16.90; H165 0.61 10.98 15.73; H166 2.30 10.98 15.18; H167 2.69 8.79 16.32; H168 1.01 8.77 16.86; C169 1.43 3.26 17.06; C170 1.07 3.37 15.59; O171 1.67 4.53 15.00; H172 1.14 4.17 17.59; H173 2.50 3.12 17.19; H174 0.91 2.41 17.52; H175 1.37 2.47 15.04; H176 -0.02 3.48 15.47"}, "notes_on_the_results": {"doubts": ["The path's start lies 0.83 eV above the adsorbed complex. No path up to it was converged, so a higher saddle may lie there. Or a much easier way may start from that complex."]}, "run_times": ["search for the step's paths with the learned potential PET-MAD and D3(BJ) (176 atoms): 9,467 s on 16 vCPUs (AMD EPYC).", "first guesses at the step's saddles with the learned potential PET-MAD and D3(BJ) (176 atoms): 692 s on 16 vCPUs (AMD EPYC).", "searches for saddles and their ends with a learned potential, and not DFT, 3 runs (176 atoms): 51 to 521 s each on one shared H100.", "turning groups about their bonds, with no energies: 5 s on 4 vCPUs (AMD EPYC).", "relaxations with a learned potential, and not DFT, 2 runs (167 to 176 atoms): 49 to 55 s each on one shared H100.", "checks of the proposed structures with the learned potential PET-MAD and D3(BJ), 2 runs (176 atoms): 58 to 1,994 s each on 8 vCPUs (AMD EPYC).", "r²SCAN+rVV10 relaxation in VASP, with the learned potential PET-MAD choosing the steps, 10 runs (154 to 176 atoms): 463 to 1,174 s each on 32 vCPUs (AMD EPYC, Intel Xeon).", "r²SCAN+rVV10 single point in VASP, after a rough start in RPBE, 14 runs (154 to 176 atoms): 304 to 584 s each on 32 vCPUs (AMD EPYC, Intel Xeon).", "r²SCAN+rVV10 relaxation of a molecule in VASP, with the learned potential PET-MAD choosing the steps, 4 runs (9 to 22 atoms): 124 to 5,417 s each on 8 vCPUs (AMD EPYC).", "r²SCAN+rVV10 single point of a molecule in VASP, after a rough start in RPBE, 3 runs (9 to 22 atoms): 126 to 215 s each on 8 vCPUs (AMD EPYC).", "r²SCAN+rVV10 search for saddles and their ends in VASP, with the learned potential PET-MAD choosing the steps (176 atoms): 8,061 s on 32 vCPUs (AMD EPYC).", "r²SCAN+rVV10 relaxation in VASP, by a preconditioned L-BFGS (176 atoms): 1,877 s on 32 vCPUs (Intel Xeon).", "search for the lowest product with the learned potential PET-MAD and D3(BJ) (176 atoms): 671 s on 16 vCPUs (Intel Xeon).", "relaxations with the learned potential PET-MAD and D3(BJ) (167 atoms): 191 s on 16 vCPUs (Intel Xeon).", "rev-vdW-DF2 single point in VASP, after a rough start in RPBE, 6 runs (154 to 176 atoms): 282 to 488 s each on 16 vCPUs (AMD EPYC, Intel Xeon).", "RPBE single point in VASP, after a rough start in RPBE, 6 runs (154 to 176 atoms): 199 to 351 s each on 16 vCPUs (AMD EPYC, Intel Xeon).", "HSE06-D3(BJ) single point in VASP, after a rough start in RPBE, 6 runs (154 to 176 atoms): 626 to 907 s each on 32 vCPUs (AMD EPYC, Intel Xeon).", "rev-vdW-DF2 single point of a molecule in VASP, after a rough start in RPBE, 2 runs (9 to 22 atoms): 65 to 103 s each on 8 vCPUs (AMD EPYC, Intel Xeon).", "RPBE single point of a molecule in VASP, after a rough start in RPBE, 2 runs (9 to 22 atoms): 33 to 68 s each on 8 vCPUs (AMD EPYC, Intel Xeon).", "HSE06-D3(BJ) single point of a molecule in VASP, after a rough start in RPBE, 2 runs (9 to 22 atoms): 37 to 114 s each on 8 vCPUs (AMD EPYC, Intel Xeon).", "r²SCAN+rVV10 force constants by finite differences in VASP, 5 runs (154 to 176 atoms): 10,875 to 14,338 s each on 32 vCPUs (AMD EPYC, Intel Xeon).", "r²SCAN+rVV10 force constants by finite differences in VASP, 2 runs (9 to 22 atoms): 1,050 to 6,245 s each on 8 vCPUs (AMD EPYC, Intel Xeon)."]}